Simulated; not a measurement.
{"formula": "C10H12Cl2CuN4O2", "space_group": "P-1", "property": "band gap", "method": {"name": "HSE06, without phonons or spin–orbit coupling", "program": "dft", "known_error": "In our tests on nine magnetic oxides of copper, HSE06's gap was always wider than the measured one, by 1.4 eV on average."}, "notes": ["Coordinates of k are in the reciprocal axes of the conventional cell.", "The remaining notes are on the crystal's structure and ground state.", "r²SCAN binds monovalent Cu in oxides too weakly against divalent Cu and the metal, by about 0.1 eV for each Cu atom in our test against measurement. So it makes Cu₂O unstable against CuO and Cu, though the real one is stable. r²SCAN binds monovalent Cu in halides too weakly against divalent Cu and the metal, by 0.3 to 0.5 eV for each Cu atom in our tests against measurement. So it makes the real CuCl, CuBr and CuI unstable, and halides with less Cu too stable.", "r²SCAN+rVV10 can choose the wrong magnetic order, or give one to a crystal that really has none."], "caution": "The crystal's structure or ground state is in some doubt; see the notes after the results.", "values": {"band_gap_eV": 2.47, "gap_type": "indirect", "valence_top_at": "zone-boundary point k = (0, 0.5, 0.5)", "conduction_bottom_at": "zone-boundary point k = (0, 0, 0.5)", "least_direct_gap_eV": 2.52, "least_direct_gap_at": "zone-boundary point k = (0, 0.5, 0.5)", "sizes_of_the_largest_moments_within_atomic_spheres_μB": {"Cu": 0.72}}, "structure": {"cell": {"a": 7.881, "b": 8.044, "c": 11.317, "alpha": 73.57, "beta": 74.69, "gamma": 72.18}, "sites": [["Cu", "2i", 0.171, 0.2886, 0.2651], ["C", "2i", 0.0847, 0.1605, 0.697], ["C", "2i", 0.1353, 0.2335, 0.7762], ["C", "2i", 0.2011, 0.3496, 0.5227], ["C", "2i", 0.2219, 0.3716, 0.7231], ["C", "2i", 0.2592, 0.4301, 0.5938], ["C", "2i", 0.2606, 0.5554, 0.0301], ["C", "2i", 0.3116, 0.5881, 0.2127], ["C", "2i", 0.3173, 0.7093, 0.9626], ["C", "2i", 0.3717, 0.7419, 0.1519], ["C", "2i", 0.3745, 0.8031, 0.0238], ["O", "2i", 0.0198, 0.1445, 0.3908], ["O", "2i", 0.3401, 0.8032, 0.5664], ["N", "2i", 0.1152, 0.219, 0.5729], ["N", "2i", 0.221, 0.4057, 0.3905], ["N", "2i", 0.2584, 0.495, 0.1526], ["N", "2i", 0.2978, 0.5323, 0.3414], ["H", "2i", 0.0395, 0.1538, 0.4724], ["H", "2i", 0.0162, 0.0529, 0.7341], ["H", "2i", 0.1134, 0.8282, 0.6042], ["H", "2i", 0.1064, 0.1837, 0.8771], ["H", "2i", 0.213, 0.4786, -0.0129], ["H", "2i", 0.2612, 0.4336, 0.7818], ["H", "2i", 0.3275, 0.5363, 0.5497], ["H", "2i", 0.3154, 0.7549, 0.8633], ["H", "2i", 0.366, 0.8743, 0.4809], ["H", "2i", 0.3964, 0.8489, 0.6139], ["H", "2i", 0.4084, 0.8129, 0.2061], ["H", "2i", 0.4191, 0.9225, -0.0283], ["Cl", "2i", 0.0938, 0.2157, 0.1105], ["Cl", "2i", 0.4528, 0.0521, 0.3006]], "relaxed_in": "r²SCAN+rVV10", "starting_structure": "a measured one from the Crystallography Open Database"}, "ground_state": {"method": "r²SCAN+rVV10", "program": "dft", "energy_above_hull_meV_per_atom": 263, "band_gap_eV": 1.25, "magnetic_order": "antiferromagnetic", "kind_of_order_is_decided_in_this_method": false}, "notes_on_the_results": {"notes": ["The remaining notes are on the crystal's structure and ground state.", "Its volume ends 6% smaller than in the measured structure from which it began. The calculation leaves out thermal and zero-point expansion.", "The magnetic order is undecided, since the lowest states are too close to rank with confidence."]}, "run_times": {"this_property": ["HSE06 single point with band energies (62 atoms, 18 k-points, bands at 7 k-points, spin-polarised): 2.9 min on 32 vCPUs (Intel Xeon)."]}}